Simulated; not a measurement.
{"formula": "SrPb3I2Br6", "space_group": "C2/m", "property": "electric field gradients and quadrupole couplings", "method": {"name": "r²SCAN+rVV10", "program": "dft", "known_error": "In our tests on 74 crystals, 83 quadrupole couplings of various elements lay typically 10% from the measured ones, and within 25% four times in five, though small ones can be far off."}, "notes": ["The gradients are for atoms at rest. Vzz is the tensor's principal value of largest size. A coupling is the size of eQVzz/h, for the isotope's tabulated quadrupole moment Q (Stone, IAEA, INDC(NDS)-0833, 2021). A site's number counts its element's sites in the structure's order.", "Spin–orbit coupling is left out, which can move the gradients at and beside Pb and I. In our tests it moved some heavy elements' by next to nothing, and Bi's in Bi₂Se₃ by over half.", "We haven't compared a gradient at Pb1 and Pb2 with measurement, so the known error doesn't cover it.", "The remaining notes are on the crystal's structure and ground state.", "Without spin–orbit coupling, the gap in r²SCAN+rVV10 of a halide of Tl or Pb is typically about 10% too narrow.", "With spin–orbit coupling a gap in r²SCAN+rVV10 is usually too narrow, so it needn't be nearer the real one than the gap without."], "caution": "Some of these results are doubtful; see the notes after them.", "values": {"sites": {"Sr": {"Vzz_1e21_V_per_m2": -2.15, "asymmetry": 0.47, "isotope": "87Sr", "quadrupole_coupling_size_MHz": 15.9, "highest_NQR_line_MHz": 2.6}, "Pb1": {"Vzz_1e21_V_per_m2": -10.0, "asymmetry": 0.53}, "Pb2": {"Vzz_1e21_V_per_m2": -9.15, "asymmetry": 0.75}, "I": {"Vzz_1e21_V_per_m2": -26.4, "asymmetry": 0.99, "isotope": "127I", "quadrupole_coupling_size_MHz": 439, "highest_NQR_line_MHz": 116}, "Br1": {"Vzz_1e21_V_per_m2": -8.55, "asymmetry": 0.05, "Vzz_axis": "at 19° to its shortest bond (to Sr)", "isotope": "79Br", "quadrupole_coupling_size_MHz": 63.8, "highest_NQR_line_MHz": 31.9}, "Br2": {"Vzz_1e21_V_per_m2": 14.6, "asymmetry": 0.99, "isotope": "79Br", "quadrupole_coupling_size_MHz": 109, "highest_NQR_line_MHz": 62.7}}}, "structure": {"cell": {"a": 15.73, "b": 8.742, "c": 6.747, "beta": 94.06}, "sites": [["Sr", "2a", 0, 0, 0], ["Pb", "2d", 0, 0.5, 0.5], ["Pb", "4e", 0.25, 0.25, 0], ["I", "4i", 0.326, 0, 0.7157], ["Br", "4i", 0.1707, 0, 0.2373], ["Br", "8j", 0.0819, 0.2429, 0.7487]], "relaxed_in": "r²SCAN+rVV10", "starting_structure": "a calculated one from the Alexandria database"}, "ground_state": {"method": "r²SCAN+rVV10", "program": "dft", "energy_above_hull_meV_per_atom": 57, "magnetic_order": "none"}, "notes_on_the_results": {"notes": ["By Löwdin's projections, Br1's p orbital along the axis of Vzz holds 1.86 electrons, and the two across it 1.76 each on average; Br2's p orbital along the axis of Vzz holds 1.70 electrons, and the two across it 1.87 each on average. These counts move charge from anions to cations, so they compare only between sites with like neighbours, and to about 0.03 electron. In our tests an imbalance of under 0.2 electron followed the gradient poorly.", "Where the asymmetry is near 1, Vzz's sign and axis say little."]}, "run_times": {"this_property": ["r²SCAN+rVV10 single point with electric field gradients (12 atoms, 90 k-points): 14 s on 16 vCPUs (Intel Xeon).", "r²SCAN+rVV10 single point (12 atoms, 90 k-points): 20 s on 16 vCPUs (Intel Xeon).", "Together these used 9.1 vCPU-minutes."]}}